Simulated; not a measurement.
{"step": "Zn(Me-amd)(C2H5)* → Zn(C2H5)* + Me-amd*", "abbreviations": {"Me-amd": "N,N'-dimethylacetamidinate, C4H9N2"}, "face": "Ni(111)", "about": "Part of a network of reactions for the thermal atomic layer deposition of Ni on itself. The slab was cut from the crystal at rev-vdW-DF2's lattice (a = 3.497 Å), and is 6.1 Å thick, with its lowest 50% of atoms held. It's a magnet in rev-vdW-DF2, with up to 0.7 μB on an atom, and the learned potentials that proposed its structures take no spin. In rev-vdW-DF2's tests of this slab with Cl, CO and an adatom, a finer k-mesh than the energies' moved an energy of adsorption by up to 0.01 eV (0.8%), a wider cell (where the site was the same) by 0.007 eV (0.4%), and more held layers by 0.01 eV (0.6%), where the percentages are of those energies' mean size. r²SCAN+rVV10 makes the clean slab a stronger magnet than rev-vdW-DF2 does (0.81 μB an atom against 0.65), and can stand apart on it: counted from CH₄ and H₂, it puts a C atom 0.48 eV higher, against at most 0.13 on the pure metals without spin.", "method": "Plane-wave PAW DFT in our DFT code. rev-vdW-DF2 made the structures and vibrations, from starts that learned potentials proposed, and r²SCAN+rVV10, optB88-vdW and RPBE are single points on those structures. optB88-vdW is close kin to rev-vdW-DF2, so their agreement shows little, and RPBE has no dispersion, so it binds large fragments too weakly. A star marks what is adsorbed. Each fragment is alone in its cell on a clean face, where a film that grows is crowded and rough. Energies are electronic, with no zero-point energy unless they say so. The slab is Ni64, with its lowest 32 atoms held, in a cell of 0.85 nm² by 25 Å, with a dipole correction. Its k-mesh is 2×2 shifted for structures and 3×3 shifted for energies, which are extrapolated from a Gaussian smearing of 0.2 eV. Each energy had a search for lower electronic states. rev-vdW-DF2's also tested for a magnet, and the other methods have spin only where it found one. Wavenumbers are with the slab held still, so by the reduced mass the stretch of a bond to one of its atoms is too low, by up to about half where that atom is much the lighter. Reactants and products are each at their lowest found, and apart, from runs that aren't among those timed here. Free molecules and solids were relaxed in rev-vdW-DF2 too, in cells and meshes of their own, and each method has one cutoff for them and the slab. Atoms count as bonded within 1.22 times the sum of their covalent radii plus 0.1 Å, and hollows of different stacking aren't told apart.", "search": "The learned potential PET-MAD began 32 scans, and refined the lowest, which it also tried at 24 other places. Another learned potential climbed from 32 copies of the lowest tops. DFT tried 4 of the lowest paths, and a lower one may exist. Moves between sites and conformers are taken to be faster than the step. One calculator jumped between all these structures, which is the likely cause of any warning on its trajectory's energy.", "known_errors": ["Against 15 barriers of small molecules on Ru, Rh, Ir and NiAl, derived from measurements (three are those of functionals that match molecular beams, one of them RPBE), the mean absolute error was 0.41 eV (46% of the mean size) in rev-vdW-DF2, 0.50 (55%) in r²SCAN+rVV10, 0.35 (39%) in optB88-vdW and 0.16 (18%) in RPBE. On average rev-vdW-DF2 put the 7 from the gas 0.56 eV (77%) too low, the 5 splittings on the surface 0.29 eV (31%) too low and the 3 recombinations 0.28 eV (22%) too high. In rev-vdW-DF2, 29 differences between them of over 0.2 eV (0.87 on average) were 58% off, and 86% had the right sign. So rev-vdW-DF2 missed our pass mark (0.2 eV and 25%, with differences under 50% off and 85% right in sign). RPBE met it. Trends between faces are barely tested. No measured case had a halogen, a precursor or a large ligand, or was on Mo or a silicide.", "In all 26 whole reactions that were checked against tabulated enthalpies (of metal halides, carbonyls and RuO₄), all four methods put the way from the gaseous precursor to the film too far uphill, by a mean 1.6 to 1.9 eV a molecule (47% to 57% of the mean size). Their spread doesn't show this error, and how it's shared among the steps is unknown.", "A random 162 steps were searched again on PET-MAD alone, about three times as hard and from another seed. In rev-vdW-DF2 its top was over 0.1 eV lower (about 14% of a typical barrier) in 24, and that much higher in 11. Only 10 of the lower ones were converged saddles that lead to the products, and those were at most 0.5 eV lower.", "As a test of the program alone, VASP made r²SCAN+rVV10 single points on the same structures for 1099 steps of smaller fragments without spin. Its barriers differed from our DFT code's by a mean 0.004 eV (0.6% of their mean size), and by at most 0.03."], "outcome": "In DFT a rough band between a minimum of the reactants and one of the products showed no saddle above both, so the top is the highest minimum on it.", "top_above_the_reactants_eV": {"rev-vdW-DF2": 0.0, "r²SCAN+rVV10": 0.01, "optB88-vdW": 0.0, "RPBE": 0.0, "range": "0.01 eV, of values near zero (0.01 eV without RPBE)"}, "top_above_the_free_molecule_eV": {"rev-vdW-DF2": -2.53, "r²SCAN+rVV10": -2.88, "optB88-vdW": -2.6, "RPBE": -0.13, "range": "2.75 eV, 135% of their mean size (0.35 eV without RPBE)", "signs": "agree"}, "reaction_energy_eV": {"rev-vdW-DF2": -0.31, "r²SCAN+rVV10": -0.32, "optB88-vdW": -0.31, "RPBE": -0.87, "range": "0.56 eV, 124% of their mean size (0.01 eV without RPBE)", "signs": "agree"}, "rates": {"about": "By transition-state theory, at kT/h over the highest in free energy of the top and the two sides, with no tunnelling, diffusion or count of equivalent paths. Where two fragments meet, a constant is per site, and is to be multiplied by both coverages. The adsorbate's atoms vibrate harmonically on a rigid slab, with imaginary modes and those under 50 cm⁻¹ raised to that, which understates the entropy of what is loosely bound.", "°C": [200, 300, 400], "forward": "In every method its free energy only falls, so it's at the theory's ceiling of kT/h, about 1e13 per s.", "backward": {"rev-vdW-DF2_zero_point_change_to_the_top_eV": -0.03, "rev-vdW-DF2_prefactor_over_the_top_at_300_°C_per_s": "5.3e+11", "log10_rate_constant_per_s": {"rev-vdW-DF2": [8.5, 9.1, 9.5], "r²SCAN+rVV10": [8.4, 9.0, 9.5], "optB88-vdW": [8.5, 9.1, 9.5], "RPBE": [2.6, 4.2, 5.3], "range": [5.9, 4.9, 4.2], "range_without_RPBE": [0.1, 0.1, 0.0]}}, "from_the_gas": {"about": "Of an ideal gas that is trapped at every collision, and then either leaves or takes this step, on 15 sites a nm².", "collisions_per_site_and_s_at_10_Pa": [6000.0, 5500.0, 5100.0], "log10_chance_per_collision": {"rev-vdW-DF2": [0.0, 0.0, 0.0], "r²SCAN+rVV10": [0.0, 0.0, 0.0], "optB88-vdW": [0.0, 0.0, 0.0], "RPBE": [-6.9, -7.0, -7.0], "range": [6.9, 7.0, 7.0], "range_without_RPBE": [0.0, 0.0, 0.0]}}}, "in_rev-vdW-DF2": {"apart": {"Zn(Me-amd)(C2H5)*": "Zn to 3 Ni; N to 1 Ni; C to 1 Ni; N to 2 Ni", "Zn(C2H5)*": "Zn to 3 Ni", "Me-amd*": "N to 1 Ni; N to 2 Ni"}, "along_the_path": {"before": {"eV_against_the_top_on_the_structures_mesh": 0.0, "parting_Zn1–N13_Å": 2.17, "bonded": "Zn to 3 Ni; N to 1 Ni; C to 1 Ni; N to 2 Ni"}, "top": {"eV_against_the_top_on_the_structures_mesh": 0.0, "parting_Zn1–N13_Å": 2.17, "bonded": "Zn to 3 Ni; N to 1 Ni; C to 1 Ni; N to 2 Ni"}, "after": {"eV_against_the_top_on_the_structures_mesh": -0.24, "parting_Zn1–N13_Å": 4.06, "bonded": "Zn to 3 Ni; N to 2 Ni (×2); C to 1 Ni"}}, "at_the_top": {"bonds_to_the_slab_Å": {"Zn1–Ni(s)": [2.4, 2.5, 2.83], "N13–Ni(s)": [2.01], "C14–Ni(s)": [2.01], "N19–Ni(s)": [1.92, 1.98]}, "own_bonds_Å": {"Zn1–C2": 1.98, "C2–C5": 1.53, "Zn1–N13": 2.17, "C9–N13": 1.47, "N13–C14": 1.4, "C14–C15": 1.52, "C14–N19": 1.44, "N19–C20": 1.48}, "bader_charge_e": -0.31, "bader_charges_e": {"Zn1": 0.64, "C2": -0.25, "C5": 0.03, "C9": 0.3, "N13": -1.02, "C14": 0.61, "C15": 0.02, "N19": -0.98, "C20": 0.3}, "work_function_eV": {"clean": 5.33, "with_it": 4.12}, "d_band_centre_of_the_bonded_atoms_when_clean_eV": -1.46, "moment_of_the_cell_μB": {"clean": 41.45, "with_it": 40.15}, "largest_move_of_a_slab_atom_Å": 0.18, "wavenumbers_cm-1": "24 49 62 75 83 108 131 142 153 160 201 216 228 234 248 269 272 298 317 346 356 489 501 546 583 596 734 881 891 924 976 989 994 1028 1061 1067 1077 1116 1123 1175 1206 1225 1340 1352 1377 1381 1398 1403 1407 1413 1424 1428 1430 1437 1439 2829 2888 2889 2901 2920 2935 2937 2956 2960 2973 2981 2996 3004 3030", "structure_Å": "Zn1 0.00 0.00 2.11; C2 0.91 0.50 3.79; H3 0.18 1.01 4.43; H4 1.18 -0.45 4.29; C5 2.15 1.37 3.57; H6 2.87 0.88 2.88; H7 1.89 2.33 3.10; H8 2.69 1.58 4.51; C9 -1.59 -2.46 2.79; H10 -0.54 -2.76 2.72; H11 -1.85 -2.30 3.85; H12 -2.20 -3.30 2.41; N13 -1.79 -1.22 2.02; C14 -3.10 -0.74 1.95; C15 -4.12 -1.27 2.95; H16 -5.10 -0.81 2.75; H17 -3.81 -1.02 3.99; H18 -4.23 -2.36 2.88; N19 -3.24 0.64 1.58; C20 -3.36 1.56 2.74; H21 -2.50 1.42 3.42; H22 -3.34 2.60 2.38; H23 -4.29 1.40 3.29; Ni(s) -0.99 -1.24 0.17; Ni(s) 1.52 -1.20 0.03; Ni(s) 0.33 0.97 -0.06; Ni(s) -3.45 -1.29 0.05; Ni(s) -4.58 0.91 0.15; Ni(s) -2.12 1.02 0.07"}}, "notes": ["Another path has a saddle in rev-vdW-DF2, at +0.43 eV from this top.", "No barrier was sought between the gas and its adsorbed state."], "run_times": ["a search for a fragment's poses with the learned potential PET-MAD (87 atoms): 1,459 s on 16 vCPUs (AMD EPYC).", "a search for a step's saddles with the learned potential PET-MAD (87 atoms): 1,244 s on 16 vCPUs (AMD EPYC).", "rev-vdW-DF2 search for a saddle and its ends in our DFT code, with the learned potential PET-MAD choosing the steps, 2 runs (87 atoms): 427 to 3,634 s each on 16 vCPUs (AMD EPYC, Intel Xeon).", "rev-vdW-DF2 relaxation of a slab in our DFT code (64 atoms): 78 s on 16 vCPUs (AMD EPYC).", "rev-vdW-DF2 single point on a slab in our DFT code, with a search for lower electronic states, 3 runs (64 to 87 atoms): 123 to 603 s each on 16 vCPUs (AMD EPYC, Intel Xeon).", "r²SCAN+rVV10 single point on a slab in our DFT code, with a search for lower electronic states, 2 runs (64 to 87 atoms): 659 to 859 s each on 16 vCPUs (AMD EPYC, Intel Xeon).", "optB88-vdW single point on a slab in our DFT code, with a search for lower electronic states, 2 runs (64 to 87 atoms): 463 to 722 s each on 16 vCPUs (Intel Xeon).", "RPBE single point on a slab in our DFT code, with a search for lower electronic states, 2 runs (64 to 87 atoms): 177 to 187 s each on 16 vCPUs (AMD EPYC, Intel Xeon).", "searches for saddles and their ends with a learned potential, and not DFT (87 atoms): 18 s on one shared H100.", "rev-vdW-DF2 force constants of an adsorbate by finite differences in our DFT code, 4 runs (87 atoms): 816 to 2,791 s each on 16 vCPUs (AMD EPYC, Intel Xeon)."]}